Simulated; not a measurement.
{"formula": "MgCuP", "space_group": "Pnma", "property": "point defect", "of": {"defect": "interstitial P"}, "method": {"name": "r²SCAN supercell at one k-point, searched from several starting structures in PBEsol, corrected for its size, and set against HSE06's band edges", "program": "VASP 6.6.1, with our DFT code for the band edges and the permittivity, and pydefect 0.10.1 for the correction", "known_error": "This sort of defect wasn't checked systematically, but donors' levels deeper than 0.1 eV were 0.4 eV from measured ones on average, and anion vacancies' 0.6 eV; formation energies were 0.5 eV off for Schottky and Frenkel pairs, nearly all in halides, and a like calculation of neutral oxygen vacancies was 0.8 eV off."}, "notes": ["Charges from +1 to −3 were calculated, in a supercell of 48 atoms whose images lie 9.6 Å apart. There, at one mean-value k-point, away from Γ, VASP relaxed 15 defect structures with PBEsol, and then, with r²SCAN, the best at each charge that the defect held. A relaxation stops, often at its first step in the second functional, once it is predicted to gain under 4 meV more in the first or 8 meV in the second, and that gain is counted. One that runs out of steps may have up to 50 meV left. The size correction (after Kumagai and Oba) uses a static permittivity of 20 to 23 by axis.", "Aligned by the mean electrostatic potential, HSE06's valence-band top lies 0.41 eV below r²SCAN's, and its conduction-band bottom 0.12 eV below r²SCAN's, whose gap is 0.21 eV with the supercell's settings. Unless it is said below, a deep level stays put while those edges move, so its depth changes by that edge's shift.", "Only its likeliest places were calculated, so a lower one may have been missed. Only the nearest neighbours are listed, so longer bonds may be left out."], "caution": "The crystal's structure or ground state is in some doubt; see the notes after the results.", "values": {"host_band_gap_eV": 0.49, "stable_charges": [0, -1], "transition_levels": [{"charges": "0/-1", "above_valence_band_eV": 0.01, "below_conduction_band_eV": 0.48, "kind": "shallow acceptor"}], "formation_energy_with_fermi_level_at_valence_band_top_eV": {"+1": 3.48, "0": 3.31, "-1": 3.32}, "formation_energy_with_fermi_level_in_mid_gap_eV": 3.07, "growth_for_these_energies": {"favours_the_defect": "most", "chemical_potentials_from_elements_at_0_K_eV": {"P": -0.21}, "in_equilibrium_with": ["solid Mg₃P₂ from the Materials Project", "solid CuP₂ from the Materials Project"]}, "opposite_growth": {"chemical_potentials_from_elements_at_0_K_eV": {"P": -0.48}, "in_equilibrium_with": ["elemental Cu", "solid Mg₃P₂ from the Materials Project"], "adds_to_formation_energy_eV": 0.27}}, "structure": {"cell": {"a": 6.494, "b": 3.824, "c": 7.089}, "sites": [["Mg", "4c", 0.0311, 0.25, 0.1802], ["Cu", "4c", 0.1253, 0.25, 0.5615], ["P", "4c", 0.2537, 0.25, 0.8785]], "relaxed_in": "r²SCAN", "starting_structure": "a calculated one from the Materials Project"}, "ground_state": {"method": "r²SCAN", "program": "our DFT code", "energy_above_hull_meV_per_atom": 0, "magnetic_order": "none"}, "notes_on_the_results": {"notes": ["The level (0/−1) is shallow: no deeper state of its hole was found by a search that began in PBEsol, and a hydrogen-like model with a calculated band mass of 0.4 free-electron masses binds it by roughly 0.012 eV. No positive state was found to be stable in the gap (though the crossing (+1/−1) lies only 0.08 eV inside the valence band).", "At a charge of −1, it has 1 P at 2.10 Å, 1 Cu at 2.19 Å and 3 Mg at 2.39 to 2.52 Å, and one P atom has moved 1.1 Å away from it.", "At a charge of +1 it or the atoms near it can rearrange, but the best such structure that was found misses being stable by 0.18 eV where it comes nearest: it has 1 P at 2.07 Å, 2 Mg at 2.34 Å and 2 Cu at 2.35 Å, and one P atom has moved 0.7 Å away from it.", "From its element at 0 K, whatever else that would form, it costs 0.21 eV less.", "The remaining notes are on the crystal's structure and ground state.", "In r²SCAN, a gap as narrow as this crystal's is often half the real one, or less."]}, "run_times": {"this_property": ["Our DFT code, r²SCAN single point (12 atoms, 54 k-points): 8 s on 4 vCPUs (AMD EPYC).", "Our DFT code, HSE06 single point with band energies (12 atoms, 108 k-points, bands at 3 k-points): 89 s on 16 vCPUs (AMD EPYC).", "Our DFT code, r²SCAN single point with band energies (12 atoms, 108 k-points, bands at 4 k-points): 9 s on 4 vCPUs (AMD EPYC).", "Our DFT code, r²SCAN DFPT Γ-point phonons, permittivity and Born charges with their ground state (12 atoms, 128 k-points, 432-point k-mesh for the density and further k-points of its own for the field's response): 1.9 min on 16 vCPUs (AMD EPYC).", "pydefect, finite-size charge corrections, 15 runs: 2 to 3 s each on 4 vCPUs (AMD EPYC), summing to 40 s.", "Its runs, timed or not, include those on the perfect crystal, and any on an element, but not those behind its hull of competing phases."]}}